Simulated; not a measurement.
{"formula": "Ni5SnP", "space_group": "P4/mmm", "property": "relaxed structure and formation energy", "method": {"name": "r²SCAN", "program": "dft", "known_error": "On alloys and other crystals with few anions or none in our tests, it missed measured formation enthalpies by 0.05 eV per atom and volumes by 1.5% on average. Its competing phases and elements may have used one too. Put on one zero, their energies agreed within 0.13 meV per atom in nine of ten, but about one magnetic run in fifty ended in another state."}, "notes": ["A learned potential took the relaxation's first steps, and DFT finished it. No distortion of lower symmetry was looked for, except any that an order of spins or orbitals brings, so the crystal may be unstable against one.", "The values with spin–orbit coupling rest on a further run, with no atom moved. All the others leave it out.", "The hull is built from a list of measured and predicted phases of these elements, in the same method. Most of those were relaxed by a learned potential and then loosely by DFT, which in a few left the potential's cell as it was.", "In our tests the cohesive energies of 22 transition metals missed by 0.4 eV per atom on average, and a compound carries its elements' errors in proportion.", "The states at the Fermi level are averaged over about 0.1 eV.", "A label such as Ni1 counts that element's sites, in the structure's order.", "Our list of phases has no other structure of this formula, so none was compared.", "r²SCAN puts grey tin, the reference for Sn, about 0.1 eV per atom too far below white tin, the metal (against the real difference in Mehl et al., arXiv:2010.07168). So a metal's formation energy can be about 0.1 eV too high for each Sn atom, as our fit to measured intermetallics also finds, with a wide scatter. That changes its energy above the hull only where elemental Sn is a competing phase."], "structure": {"cell": {"a": 3.666, "c": 6.32}, "sites": [["Ni", "1a", 0, 0, 0], ["Ni", "4i", 0, 0.5, 0.2988], ["Sn", "1c", 0.5, 0.5, 0], ["P", "1b", 0, 0, 0.5]], "relaxed_in": "r²SCAN", "before_relaxation": {"source": "a calculated one, made by putting other elements into a structure from the Materials Project or the Crystallography Open Database and relaxing it with the learned potential PET-OMat", "space_group": "P4/mmm", "cell": {"a": 3.688, "c": 6.393}, "sites": [["Ni", "1a", 0, 0, 0], ["Ni", "4i", 0, 0.5, 0.3003], ["Sn", "1c", 0.5, 0.5, 0], ["P", "1b", 0, 0, 0.5]]}}, "values": {"formation_energy_eV_per_atom": -0.347, "energy_above_hull_meV_per_atom": 0, "cohesive_energy_eV_per_atom": 4.62, "band_gap_eV": 0.0, "states_at_fermi_level_per_eV_per_atom": 0.62, "unenhanced_sommerfeld_coefficient_mJ_per_K2_per_mol_of_atoms": 1.47, "density_g_per_cm3": 8.66, "volume_Å3_per_atom": 12.14, "magnetic_order": "none", "formation_energy_with_spin_orbit_eV_per_atom": -0.346, "band_gap_with_spin_orbit_eV": 0.0, "states_at_fermi_level_with_spin_orbit_per_eV_per_atom": 0.61, "dimensions_of_bonding": 3, "is_polar": false, "nearest_neighbours_Å": {"Ni–P": 2.23, "Ni–Sn": 2.59}, "neighbours": {"Ni1": "4 Sn at 2.59 Å and 8 Ni at 2.63 Å [cuboctahedron]", "Ni2": "2 P at 2.23 Å (111° apart), 7 Ni (1 at 2.54, 4 at 2.59 and 2 at 2.63 Å) and 2 Sn at 2.63 Å", "Sn": "12 Ni (4 at 2.59 and 8 at 2.63 Å) [cuboctahedron]", "P": "8 Ni at 2.23 Å [PNi₈ cube]"}, "shortest_distances_of_other_pairs_Å": {"Sn–Sn": 3.67}, "lowest_mixture_of_other_formulas": [{"formula": "Ni10SnP3", "space_group": "P-3m1", "share_of_atoms": 0.667, "formation_energy_eV_per_atom": -0.424, "structure_is_from": "the Materials Project"}, {"formula": "Ni3Sn2", "space_group": "Pnma", "share_of_atoms": 0.238, "formation_energy_eV_per_atom": -0.215, "structure_is_from": "the Materials Project"}, {"formula": "Ni", "share_of_atoms": 0.095}], "energy_above_that_mixture_meV_per_atom": -13}, "notes_on_the_results": {"notes": ["The formation energy is relative to ferromagnetic fcc Ni, grey Sn and black P (measured enthalpies usually start from red P or else from white P, which lies higher).", "The relaxed crystal is itself among the listed phases, one built by analogy.", "No lower state came from starting with parallel spins."]}, "run_times": {"relaxation_and_ground_state": ["The learned potential PET-OMat, first guess at the structure, which DFT may not use (7 atoms): 7 s on 4 vCPUs (AMD EPYC).", "r²SCAN single point, 5 runs (7 atoms): from 6 s (384 k-points, light settings) to 13 s (384 k-points, spin-polarised, light settings) on 4 vCPUs (AMD EPYC), summing to 49 s.", "r²SCAN relaxation (7 atoms, 392 k-points, 7 steps): 14 s on 4 vCPUs (AMD EPYC).", "r²SCAN relaxation (7 atoms, 980 k-points, 4 steps): 8 s on 16 vCPUs (AMD EPYC).", "r²SCAN single point with band energies (7 atoms, 512 k-points, bands at 233 k-points): 19 s on 4 vCPUs (AMD EPYC).", "r²SCAN single point with density of states (7 atoms, 216 k-points, 1,728-point k-mesh for the density of states): 12 s on 4 vCPUs (AMD EPYC).", "r²SCAN+SOC single point with density of states (7 atoms, 216 k-points, 1,728-point k-mesh for the density of states): 17 s on 16 vCPUs (AMD EPYC).", "Together these used 13 vCPU-minutes."]}}